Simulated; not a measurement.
{"formula": "TbAuSn", "space_group": "P6_3mc", "property": "plasma frequency and Fermi velocity", "method": {"name": "r²SCAN", "program": "Our DFT code and BoltzTraP2 26.3.1", "known_error": "In our tests on 28 metals, its plasma frequencies missed the measured ones by 13% in the median and were mostly too high, most of all in the magnets Fe and FeSn, at 1.7 and 2.6 times the measured."}, "notes": ["BoltzTraP2 interpolated the bands from 308 irreducible k-points. The sums over the Fermi surface are at 300 K, without spin–orbit coupling. The plasma frequency is Drude's, unscreened. All electrons are taken to have one mean free path λ, which isn't calculated. Correlations that make electrons heavier are left out.", "The remaining notes are on the crystal's structure and ground state.", "A real form can lie above another if it is made at high pressure or temperature. DFT can also misrank two forms, as r²SCAN puts rutile above anatase, and hcp Co above bcc.", "Tb is calculated as trivalent, with its 4f electrons held in the core, so their moment and levels are left out. Its PAW file is pslibrary's, regenerated with an added f projector that was set by agreement with VASP.", "The ground state's values with spin–orbit coupling are our DFT code's without it, plus the changes that VASP finds in r²SCAN, since our DFT code can't add it with our PAW files that hold 4f electrons in the core."], "structure": {"cell": {"a": 4.673, "c": 7.479}, "sites": [["Tb", "2a", 0, 0, 0], ["Au", "2b", "1/3", "2/3", 0.1701], ["Sn", "2b", "1/3", "2/3", 0.7741]], "relaxed_in": "r²SCAN", "starting_structure": "a calculated one from the Materials Project"}, "values": {"plasma_frequency_eV": 1.61, "rms_fermi_velocity_1e5_m_per_s": 4.28, "resistivity_times_mean_free_path_1e-16_ohm_m2": 111, "lowest_plasma_frequency_eV": 1.05, "highest_plasma_frequency_eV": 1.82, "resistivity_times_mean_free_path_along_best_axis_1e-16_ohm_m2": 93.8, "resistivity_times_mean_free_path_along_worst_axis_1e-16_ohm_m2": 177}, "ground_state": {"method": "r²SCAN", "program": "our DFT code", "energy_above_hull_meV_per_atom": 52, "magnetic_order_without_4f_moments": "none"}, "notes_on_the_results": {"notes": ["The plasma frequency is 1.82 eV in the ab plane and 1.05 along c, with a root mean square of 1.61. On their own k-mesh, these sums have 0.13 states per eV and atom at the Fermi level.", "The resistivity times λ is 93.8 × 10⁻¹⁶ Ω m² in the ab plane and 177 along c, with a harmonic mean of 111.", "The remaining notes are on the crystal's structure and ground state.", "The crystal lies 52 meV per atom above another structure of this formula, one built by analogy with a form of GdAuSn, in space group F-43m."]}, "run_times": {"this_property": ["Our DFT code, r²SCAN single point with band energies, 2 runs (6 atoms, 486 k-points): 20 s (bands at 56 k-points) and 26 s (bands at 120 k-points) on 4 vCPUs (AMD EPYC).", "Our DFT code, r²SCAN single point with band energies, 3 runs (6 atoms, 486 k-points): from 12 s (bands at 320 k-points) to 19 s (bands at 308 k-points) on 16 vCPUs (AMD EPYC), summing to 46 s.", "BoltzTraP2, band interpolation and Boltzmann transport, 3 runs (6 atoms, 3 bands): from 5 s (56 irreducible k-points) to 6 s (308 irreducible k-points) on 4 vCPUs (AMD EPYC), summing to 16 s.", "Together these used 16 vCPU-minutes."]}}